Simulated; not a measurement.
{"formula": "La3YCo8P8", "space_group": "P4/mmm", "property": "electric field gradients and quadrupole couplings", "method": {"name": "r²SCAN", "program": "dft", "known_error": "In our tests on 74 crystals, none a known magnet or with a U, 83 quadrupole couplings lay typically 10% from the measured ones, but small ones can be far off, and in four salts with nearly degenerate d orbitals Fe's Mössbauer splittings were mostly 1.6 to 3 times too large."}, "notes": ["The gradients are for atoms at rest. Vzz is the tensor's principal value of largest size. A coupling is the size of eQVzz/h, for the isotope's tabulated quadrupole moment Q (Stone, IAEA, INDC(NDS)-0833, 2021). A site's number counts its element's sites in the structure's order.", "The gradients are those of the magnetic state, whose order, uneven filling of the orbitals or slight distortion can give a site a gradient or an asymmetry that the structure's symmetry forbids. Where it makes a site's atoms differ, the largest is given. An NQR line leaves out the hyperfine field of that order, which would split it.", "The remaining notes are on the crystal's structure and ground state.", "r²SCAN can give a metal moments that are too large, or that the real one lacks, and can choose the wrong order."], "caution": "The crystal's structure or ground state is in some doubt; see the notes after the results.", "structure": {"cell": {"a": 3.827, "c": 21.013}, "sites": [["La", "1a", 0, 0, 0], ["La", "2h", 0.5, 0.5, 0.2597], ["Y", "1b", 0, 0, 0.5], ["Co", "4i", 0, 0.5, 0.1297], ["Co", "4i", 0, 0.5, 0.3891], ["P", "2g", 0, 0, 0.1817], ["P", "2g", 0, 0, 0.3358], ["P", "2h", 0.5, 0.5, 0.0775], ["P", "2h", 0.5, 0.5, 0.4416]], "relaxed_in": "r²SCAN", "starting_structure": "a guess, made by putting other elements into another crystal's structure, and relaxing or resizing it with learned potentials"}, "values": {"sites": {"La1": {"Vzz_1e21_V_per_m2": -2.4, "asymmetry": 0.0, "isotope": "139La", "quadrupole_coupling_size_MHz": 12.0, "highest_NQR_line_MHz": 2.57}, "La2": {"Vzz_1e21_V_per_m2": -2.54, "asymmetry": 0.0, "isotope": "139La", "quadrupole_coupling_size_MHz": 12.7, "highest_NQR_line_MHz": 2.71}, "Y": {"Vzz_1e21_V_per_m2": -2.05, "asymmetry": 0.0}, "Co1": {"Vzz_1e21_V_per_m2": -1.68, "asymmetry": 0.02, "Vzz_axis": "along c", "isotope": "59Co", "quadrupole_coupling_size_MHz": 17.0, "highest_NQR_line_MHz": 3.65}, "Co2": {"Vzz_1e21_V_per_m2": -1.78, "asymmetry": 0.7, "Vzz_axis": "along c", "isotope": "59Co", "quadrupole_coupling_size_MHz": 18.1, "highest_NQR_line_MHz": 3.67}, "P1": {"Vzz_1e21_V_per_m2": 2.26, "asymmetry": 0.0}, "P2": {"Vzz_1e21_V_per_m2": 2.21, "asymmetry": 0.0}, "P3": {"Vzz_1e21_V_per_m2": 1.97, "asymmetry": 0.0}, "P4": {"Vzz_1e21_V_per_m2": 5.7, "asymmetry": 0.0}}}, "ground_state": {"method": "r²SCAN", "program": "dft", "energy_above_hull_meV_per_atom": 0, "magnetic_order": "antiferromagnetic", "kind_of_order_is_decided_in_this_method": false}, "notes_on_the_results": {"notes": ["By Löwdin's projections, Co1's d orbitals hold 7.97 electrons, and dxy + dx²−y² − (dxz + dyz)/2 − dz² is −0.16, with z along the axis of Vzz; Co2's d orbitals hold 7.99 electrons, and dxy + dx²−y² − (dxz + dyz)/2 − dz² is −0.14, with z along the axis of Vzz. These counts move charge from anions to cations, so they compare only between sites with like neighbours, and to about 0.03 electron. A positive imbalance makes Vzz more positive, but uneven p orbitals, which aren't counted, often outweigh it.", "At La1, La2, Y, P1, P2, P3 and P4, a coarser mesh of k-points may change the gradient by up to a quarter, or by 0.04 × 10²¹ V/m² where it is small.", "The remaining notes are on the crystal's structure and ground state.", "The magnetic order is undecided, since the lowest states are too close to rank with confidence."]}, "run_times": {"this_property": ["r²SCAN single point with electric field gradients, 2 runs (40 atoms, spin-polarised): 63 s (121 k-points) and 2.1 min (196 k-points) on 16 vCPUs (AMD EPYC).", "r²SCAN single point (40 atoms, 162 k-points, spin-polarised): 3.0 min on 16 vCPUs (AMD EPYC).", "Together these used 98 vCPU-minutes."]}}